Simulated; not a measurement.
{"formula": "Y3Ir2AuIn3", "space_group": "P-62m", "property": "Mössbauer parameters", "of": {"nucleus": "197Au"}, "method": {"name": "r²SCAN", "program": "dft", "known_error": "Those of linear gold(I) were 11 to 38% too small, and those of square-planar gold(III) up to 1.9 mm/s off, most of all where the measured one is near zero."}, "notes": ["Spin–orbit coupling is left out, which can move the gradients at and beside Ir, Au and In. In our tests it moved some heavy elements' by next to nothing, and Bi's in Bi₂Se₃ by over half.", "The line was fitted to shifts from −1.47 to +2.45 mm/s, so one outside that range may be further off."], "values": {"sites": {"Au": {"isomer_shift_mm_per_s": null, "quadrupole_splitting_mm_per_s": 1.31, "Vzz_1e21_V_per_m2": 12.4, "asymmetry": 0, "Vzz_axis": "along c"}}}, "structure": {"cell": {"a": 7.635, "c": 3.867}, "sites": [["Y", "3f", 0.4092, 0, 0], ["Ir", "2d", "1/3", "2/3", 0.5], ["Au", "1a", 0, 0, 0], ["In", "3g", 0.7315, 0, 0.5]], "relaxed_in": "r²SCAN", "starting_structure": "a calculated one from the Open Quantum Materials Database"}, "ground_state": {"method": "r²SCAN", "program": "dft", "energy_above_hull_meV_per_atom": 23, "magnetic_order": "none"}, "notes_on_the_results": {"notes": ["The parameters are for atoms at rest. Velocities are for the γ ray of 77.3 keV. The splitting has the sign of eQVzz, for the ground level's tabulated quadrupole moment Q of +547 mb (Stone, IAEA, INDC(NDS)-0833, 2021).", "At Au the isomer shift comes out as +4.75 mm/s.", "By Löwdin's projections in the DFT code, Au's d orbitals hold 9.57 electrons, and dxy + dx²−y² − (dxz + dyz)/2 − dz² is +0.01, with z along the axis of Vzz. These counts move charge from anions to cations, so they compare only between sites with like neighbours, and to about 0.03 electron. A positive imbalance makes Vzz more positive, but uneven p orbitals, which aren't counted, often outweigh it.", "The isomer shift is against a source in Pt, from the density at the nucleus by a straight line that is fitted to the measured shifts of 12 sites. It misses those by nearly a fifth of their range, so the shift isn't given as a value."]}, "run_times": {"this_property": ["r²SCAN single point with electric field gradients (9 atoms, 2,541 k-points): 3.2 min on 4 vCPUs (Intel Xeon).", "r²SCAN single point with electric field gradients on a coarser k-mesh as a check (9 atoms, 1,377 k-points): 40 s on 4 vCPUs (Intel Xeon).", "r²SCAN single point (9 atoms, 637 k-points): 38 s on 4 vCPUs (AMD EPYC).", "Together these used 18 vCPU-minutes."]}}